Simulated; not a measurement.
{"formula": "Si", "crystal": "Si", "space_group": "Fd-3m", "property": "how much a point defect lowers the lattice thermal conductivity", "of": {"defect": "Cl between the atoms", "charge": 1, "unpaired_electrons": 0, "masses_amu": {"Cl": 35.4}, "1e20_per_cm3_as_percent_of_the_atoms": 0.2}, "series": ["Defects between the atoms in Si, at a charge of +1, as scatterers of heat", "Cl between the atoms in Si, at each charge, as a scatterer of heat", "Cl between the atoms in different crystals, at a charge of +1, as a scatterer of heat"], "method": {"programs": "VASP 6.6.1 for the forces, phono3py 4.13 for three-phonon scattering and the Boltzmann equation, FourPhonon 1.3 for four-phonon scattering, and our own scripts for the sum over the three lowest branches, isotope scattering (by Tamura's formula), relaxations, force constants and T-matrix", "steps": ["The defect's spin and starting structure were taken from a separate search of ours in VASP, among several structures. By that search's energies in r²SCAN, set against HSE06's band edges, this is its stable charge for Fermi levels from 0 to 1.11 eV above the valence-band top, in a gap of 1.14 eV.", "It was relaxed in r²SCAN in supercells of 64 and 216 sites, and from r²SCAN's structure in HSE06 and in PBEsol in 64, each at that method's own lattice constants, in a uniform background charge. Since one k-point can distort a defect in the small supercell, r²SCAN relaxed it there with 4 symmetric ones, and the force that one alone then leaves was taken out of the other two methods' relaxations. Its distances and stretching constants are given for the large supercell in r²SCAN, and for the small one in the other two.", "In each of those, force constants were calculated for the guest and its first neighbours, and for any far-moved or spin-bearing atoms and their neighbours, by moves of ±0.02 Å, with symmetry used for equivalent atoms. In r²SCAN's small supercell that was done for the nearest 18 atoms, out to about the second neighbours, and every method takes the outer ones' part from there. HSE06 and PBEsol take the change from the small supercell to the large one from r²SCAN. Further out, to about 11 Å, the change in the force constants comes from the defect's strain and the pure crystal's third-order constants.", "Each phonon's rate of scattering is the T-matrix's, which holds to all orders for one defect in an endless crystal (after Mingo and others, 2010). It's averaged over the defect's orientations, multiplied by the concentration, and added to the phonon's other rates. A rate that is given for a frequency is a weighted mean over the phonons within about 12% of it, each scaled to it as the fourth power (or within about 20% and as the square, for the pure crystal's). So near a sharp resonance it can be far from the rate at that very frequency. Mass and bonds interfere, so their separate parts don't add up to the whole. A resonance here is a frequency at which one scattering channel's phase shift rises through an odd multiple of π/2, where that channel scatters as strongly as it can. It may be sharp or very broad, and is counted only if the shift goes on by at least 0.1π before it falls back. The shifts are found with the crystal's spectrum smoothed over about 0.2% of its highest frequency, so a resonance that needs a sharper feature of that spectrum, such as a flat band's edge, isn't counted. In 200 tests on coarser grids of frequencies and wavevectors, 96% gave the same result within 3%. In the others the lowest resonance moved by up to 60%, or was found on only one grid.", "The pure crystal was relaxed in each method, at 0 K and with no thermal expansion. HSE06's was relaxed in r²SCAN with the hybrid's change in the forces and stress added, as found in a supercell of 64 atoms.", "Its harmonic force constants come from moving each atom by ±0.02 Å, in r²SCAN in a supercell of 216 atoms. HSE06's and PBEsol's are those, plus the method's own difference from r²SCAN in 64 atoms. Each supercell has one k-point, away from Γ, and a cutoff of 420 eV.", "Its third- and fourth-order constants were fitted to the forces in small, randomly shaken supercells, in r²SCAN and in PBEsol. HSE06 has no fit of its own. It takes r²SCAN's, with the third order multiplied by 1.02, the ratio of the two methods' cubic forces in one shaken supercell.", "The conductivity is the lattice's alone, with three-phonon, four-phonon and natural isotope scattering, and is a mean over directions unless one is named. Relaxation times were summed over a mesh of 29,791 wavevectors, except in the three lowest branches, which our own script summed over 6,000 distinct ones that crowd towards Γ. There the three- and four-phonon rates are interpolated, with the three-phonon ones near Γ calculated on meshes two and four times as fine. For longer waves than were calculated, both are taken to fall as the square of the frequency. What the full solution of the Boltzmann equation adds to the relaxation times' result was taken from a mesh of 9,261 wavevectors, and the tunnelling between branches was added."], "known_error": "This method missed our pass mark against measurements at 300 K. For 11 impurities that give few free carriers, r²SCAN's added thermal resistivity is typically off by a factor of 1.6, either way, where the mark was 1.5. The worst three are off by 2.5 to 3, and the conductivity itself typically by 22%. Of 21 pairs of their samples that differ clearly, 15 are in the right order. A twelfth impurity gave no result. No interstitial is in that check. It's much worse for dopants that give free carriers. For five in Si, 3C-SiC and GaN, the measured added resistivity is typically four times r²SCAN's, and can be far more, probably because the carriers' own scattering is left out. So these values aren't those of a crystal with that many free carriers. The change in the force constants is cut off beyond the nearest atoms, in every method alike. Against r²SCAN's own forces for a frozen sound wave, on ten dopants, that put the bonds' part of the scattering off by about 10% in the middle of the acoustic band, and by a typical factor of 1.5 (2.7 at worst) at the lowest frequencies tested, either way. Against published calculations of 12 defects, r²SCAN's added resistivity is within 40% for nine. For three shallow dopants it's about two to four times smaller than theirs, which we haven't explained."}, "results": {"r²SCAN": {"mean_conductivity_at_300_K_without_free_carriers_W_per_m_K": {"pure": 159, "1e17 per cm³": 159, "1e18 per cm³": 156, "1e19 per cm³": 141, "1e20 per cm³": 89.3, "1e21 per cm³": 34.9}, "defects_per_cm3_that_lower_it_by": {"a tenth": 8.8e+18, "half": 1.4e+20}, "with_1e20_defects_per_cm3": {"fall_at_300_K_percent": 44, "added_thermal_resistivity_at_300_K_m_K_per_kW": 4.9, "conductivity_at_300_K_with_part_of_the_scattering_W_per_m_K": {"the change of the bonds alone, as if the guest had no mass": 102}, "other_conductivities_W_per_m_K": {"at 200 K": {"pure": 285, "with_defects": 133}, "at 400 K": {"pure": 110, "with_defects": 69.1}, "at 600 K": {"pure": 67.1, "with_defects": 47.8}, "with boundaries that limit free paths to 20 nm, at 300 K": {"pure": 17.9, "with_defects": 14.1}, "with boundaries that limit free paths to 100 nm, at 300 K": {"pure": 46.2, "with_defects": 28.6}, "with boundaries that limit free paths to 1000 nm, at 300 K": {"pure": 95.0, "with_defects": 49.5}}, "below_which_half_of_the_heat_is_carried_by_relaxation_times_at_300_K": {"frequency_THz": {"pure": 3.1}, "free_path_nm": {"pure": 370}}, "mean_scattering_rates_of_phonons_at_300_K_per_ns": {"1 THz": {"by_the_defects": 0.13, "by_their_bonds_alone": 0.014, "in_the_pure_crystal": 0.95}, "1.5 THz": {"by_their_bonds_alone": 0.093}, "2 THz": {"by_their_bonds_alone": 0.71, "in_the_pure_crystal": 5.5}, "3 THz": {"by_the_defects": 27, "by_their_bonds_alone": 67, "in_the_pure_crystal": 14}, "4 THz": {"by_the_defects": 89, "by_their_bonds_alone": 81}, "6 THz": {"by_the_defects": 76, "by_their_bonds_alone": 63, "in_the_pure_crystal": 53}}}, "lowest_resonance": {"frequency_THz": 1.3}, "the_guest's_neighbours": [{"to": "2 Si", "distance_Å": 2.14, "stretching_constant_eV_per_Å2": 8.7}, {"to": "2 Si", "distance_Å": 2.83, "stretching_constant_eV_per_Å2": 2.4}], "principal_stiffnesses_against_moving_that_atom_alone_eV_per_Å2": {"Cl": [0.9, 7.0, 21.7]}}, "HSE06": {"mean_conductivity_at_300_K_without_free_carriers_W_per_m_K": {"pure": 167, "1e17 per cm³": 167, "1e18 per cm³": 163, "1e19 per cm³": 148, "1e20 per cm³": 94.0, "1e21 per cm³": 37.3}, "defects_per_cm3_that_lower_it_by": {"a tenth": 7.9e+18, "half": 1.4e+20}, "with_1e20_defects_per_cm3": {"fall_at_300_K_percent": 44, "added_thermal_resistivity_at_300_K_m_K_per_kW": 4.7, "conductivity_at_300_K_with_part_of_the_scattering_W_per_m_K": {"the change of the bonds alone, as if the guest had no mass": 110}, "other_conductivities_W_per_m_K": {"at 200 K": {"pure": 302, "with_defects": 141}, "at 400 K": {"pure": 116, "with_defects": 72.6}, "at 600 K": {"pure": 70.9, "with_defects": 50.2}, "with boundaries that limit free paths to 20 nm, at 300 K": {"pure": 18.1, "with_defects": 14.3}, "with boundaries that limit free paths to 100 nm, at 300 K": {"pure": 46.6}, "with boundaries that limit free paths to 1000 nm, at 300 K": {"pure": 97.0, "with_defects": 50.4}}, "below_which_half_of_the_heat_is_carried_by_relaxation_times_at_300_K": {"frequency_THz": {"pure": 3.0}, "free_path_nm": {"pure": 440}}, "mean_scattering_rates_of_phonons_at_300_K_per_ns": {"1 THz": {"by_their_bonds_alone": 0.012, "in_the_pure_crystal": 0.88}, "1.5 THz": {"in_the_pure_crystal": 2.3}, "2 THz": {"in_the_pure_crystal": 5.0}, "3 THz": {"by_the_defects": 25, "in_the_pure_crystal": 13}, "4 THz": {"by_the_defects": 89, "in_the_pure_crystal": 39}, "6 THz": {"by_the_defects": 75, "by_their_bonds_alone": 61, "in_the_pure_crystal": 56}}}, "the_guest's_neighbours": [{"to": "2 Si", "distance_Å": 2.13, "stretching_constant_eV_per_Å2": 9.1}, {"to": "2 Si", "distance_Å": 2.8}], "principal_stiffnesses_against_moving_that_atom_alone_eV_per_Å2": {"Cl": [0.9, 7.1, 22.1]}}, "PBEsol": {"mean_conductivity_at_300_K_without_free_carriers_W_per_m_K": {"pure": 127, "1e17 per cm³": 127, "1e18 per cm³": 125, "1e19 per cm³": 113, "1e20 per cm³": 74.7, "1e21 per cm³": 32.1}, "defects_per_cm3_that_lower_it_by": {"half": 1.7e+20}, "with_1e20_defects_per_cm3": {"added_thermal_resistivity_at_300_K_m_K_per_kW": 5.5, "conductivity_at_300_K_with_part_of_the_scattering_W_per_m_K": {"the change of the bonds alone, as if the guest had no mass": 88.4}, "other_conductivities_W_per_m_K": {"at 200 K": {"pure": 231, "with_defects": 113}, "at 400 K": {"pure": 87.3, "with_defects": 56.7}, "at 600 K": {"pure": 52.9, "with_defects": 38.7}, "with boundaries that limit free paths to 20 nm, at 300 K": {"pure": 15.3, "with_defects": 12.1}, "with boundaries that limit free paths to 100 nm, at 300 K": {"pure": 36.2, "with_defects": 23.2}, "with boundaries that limit free paths to 1000 nm, at 300 K": {"pure": 73.1, "with_defects": 39.4}}, "below_which_half_of_the_heat_is_carried_by_relaxation_times_at_300_K": {"frequency_THz": {"pure": 2.6}, "free_path_nm": {"pure": 540}}, "mean_scattering_rates_of_phonons_at_300_K_per_ns": {"1 THz": {"by_their_bonds_alone": 0.019, "in_the_pure_crystal": 1.1}, "1.5 THz": {"by_their_bonds_alone": 0.13, "in_the_pure_crystal": 2.8}, "2 THz": {"in_the_pure_crystal": 6.3}, "3 THz": {"by_the_defects": 68, "in_the_pure_crystal": 21}, "4 THz": {"by_the_defects": 91, "by_their_bonds_alone": 83, "in_the_pure_crystal": 66}, "6 THz": {"by_the_defects": 71, "by_their_bonds_alone": 59, "in_the_pure_crystal": 84}}}, "the_guest's_neighbours": [{"to": "2 Si", "distance_Å": 2.16, "stretching_constant_eV_per_Å2": 7.8}, {"to": "2 Si", "distance_Å": 2.79, "stretching_constant_eV_per_Å2": 2.2}], "principal_stiffnesses_against_moving_that_atom_alone_eV_per_Å2": {"Cl": [1.0, 6.4, 18.7]}}}, "structure": {"host": {"cell_in_Å": {"r²SCAN": {"a": 5.44}, "HSE06": {"a": 5.432}, "PBEsol": {"a": 5.436}}, "sites_in_r²SCAN": [["Si", "8a", 0.125, 0.125, 0.125]], "origin_choice": 2, "starting_structure": "a measured one from the Crystallography Open Database"}, "the_guest's_place_in_r²SCAN_as_fractions_of_the_cell": [0.0, 0.355, 0.145], "nearby_atoms_in_r²SCAN_in_Å_from_the_guest_with_x_along_a_and_y_in_the_plane_of_a_and_b": [["Cl", 0.0, 0.0, 0.0], ["Si", 1.15, -1.72, -0.54], ["Si", -1.15, 0.54, 1.72], ["Si", -2.27, 1.69, -0.02], ["Si", 2.27, 0.02, -1.69], ["Si", 0.7, 1.43, -2.82], ["Si", -0.7, 2.82, -1.43], ["Si", 0.65, 1.59, 2.77], ["Si", -0.65, -2.77, -1.59], ["Si", -2.0, -1.24, -2.79], ["Si", 2.0, 2.79, 1.24], ["Si", -2.14, -1.3, 2.7], ["Si", 2.14, -2.7, 1.3], ["Si", 3.39, 1.41, -0.12], ["Si", -3.39, 0.12, -1.41]]}, "notes": {"on all the methods": ["These values are for this defect alone, spread at random, with no clusters or precipitates. The higher concentrations may be far more than the crystal can dissolve.", "A charged defect comes with free carriers or with other defects that balance its charge, and their own scattering is left out, as is any heat that carriers conduct. For a shallow dopant, the free carriers can scatter more than the dopant does.", "Spin–orbit coupling is left out.", "In r²SCAN, the added resistivity at 1e20 per cm³ changes by 2.2% without the finest mesh of wavevectors, by relaxation times, and by under 0.1% if the second neighbours' own force constants come from the strain alone.", "In the small supercell, one k-point leaves a force of up to 0.19 eV/Å in r²SCAN on the structure that was relaxed with several. So the defect feels its periodic images strongly there, and the other methods' differences from r²SCAN are less sure.", "In the small supercell, r²SCAN's relaxation had first stopped on a saddle point, as its force constants showed. Pushed off that and relaxed again, it ended 0.012 eV lower, and that is the structure used.", "The pure crystal's own force constants and scattering rates were calculated once beforehand, in 83 core-hours, which the runs below leave out.", "VASP prints its BRMIX warning once in a charged cell's first, rough run, since that starts from neutral atoms' density. That one is harmless."], "on r²SCAN": ["The guest is held so loosely that it would move by 0.30 Å (root mean square) along its softest direction at 300 K, against 0.07 Å in the pure crystal. Harmonic force constants describe that poorly, so these values are rough."], "on HSE06": ["The guest is held so loosely that it would move by 0.29 Å (root mean square) along its softest direction at 300 K, against 0.07 Å in the pure crystal. Harmonic force constants describe that poorly, so these values are rough."], "on PBEsol": ["The guest is held so loosely that it would move by 0.25 Å (root mean square) along its softest direction at 300 K, against 0.08 Å in the pure crystal. Harmonic force constants describe that poorly, so these values are rough."]}, "run_times": ["r²SCAN relaxation in VASP, 3 runs (65 to 217 atoms): 433 to 1,612 s each on 32 vCPUs (AMD EPYC).", "r²SCAN relaxation in VASP, 2 runs (65 atoms): 54 to 65 s each on 16 vCPUs (AMD EPYC, Intel Xeon).", "r²SCAN force constants in VASP, 3 runs (65 atoms): 670 to 1,627 s each on 16 vCPUs (AMD EPYC, Intel Xeon).", "the change in the force constants, and the supercell's stability, 6 runs: 1 to 2 s each on 4 vCPUs (AMD EPYC, Intel Xeon).", "r²SCAN force constants in VASP, 5 runs (217 atoms): 666 to 1,894 s each on 32 vCPUs (AMD EPYC, Intel Xeon).", "the T-matrix, and the Boltzmann equation in phono3py, 3 runs: 250 to 394 s each on 16 vCPUs (Intel Xeon).", "the scattering's phase shifts, for any resonances, 3 runs: 53 to 83 s each on 16 vCPUs (AMD EPYC).", "HSE06 relaxation in VASP (65 atoms): 267 s on 16 vCPUs (AMD EPYC).", "HSE06 force constants in VASP, 2 runs (65 atoms): 571 to 1,328 s each on 16 vCPUs (AMD EPYC).", "PBEsol relaxation in VASP (65 atoms): 69 s on 16 vCPUs (Intel Xeon).", "PBEsol force constants in VASP (65 atoms): 218 s on 16 vCPUs (AMD EPYC)."]}